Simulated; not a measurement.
{"film": "amorphous InGaZnO₄ (cooled at 270 K/ps)", "defect": "an oxygen vacancy", "method": "Plane-wave PAW DFT in VASP 6.6.1, with the potentials In_d, Ga_d_GW, Zn, O and H, at 450 eV, in a periodic amorphous cell of about 72 metal atoms, made self-consistent at the one k-point (¼, ¼, ¼). Each run begins with a rough one in PBEsol, which in a charged cell gives a BRMIX warning, as it starts from neutral atoms. Every run is a single point at a structure that r²SCAN relaxed in our DFT code, in a cell that a learned potential had quenched. A defect's structure is a minimum from a search about one site. It needn't be the lowest there, nor its charge the stable one. The cell has one defect for about 100 O, and a uniform background cancels any charge. Its O are matched to the perfect film's by the least movement, which also names any vacant site, and a distance from the defect is from the nearest of that site and its H. r²SCAN and LAK are meta-GGAs, and HSE06 is a screened hybrid. A shift is a core electron's binding energy, as XPS sees it, less its element's mean in the perfect cell. An initial-state shift has no hole, and is that of the depth of r²SCAN's 1s level, for the metals too. A shift with the hole comes from the cost in total energy of taking an electron from one atom's O 1s, In 3d, Ga 2p or Zn 2p shell and out of the cell, while the valence electrons relax, without spin, and the atoms and the other core electrons are held. That cost less the 1s level's depth is set against its mean over eight O, or two atoms of that metal, drawn at random from the perfect cell, and the difference is added to the initial-state shift. A defect's cell is aligned with the perfect one on the levels of the half of the atoms that lie furthest from the defect. The atoms described are any hydroxyl's O, the nearest metal to any H on metal and, where electrons are trapped, the nearby metal or pair of metals whose spheres gain most s electrons in r²SCAN. Beside an H, those must also match the metals that hold the electrons in our DFT code. If that leaves no O or no metal, the most changed one is added, which is that within 4 Å whose 1s level the defect moves most, up or down. In, Ga and Zn count as bonded to O within 2.65, 2.35 and 2.5 Å, and to H within 2.45, 2.2 and 2.25, and H to O within 1.3.", "film's_making": "The film is modelled by 8 cubic, periodic and stoichiometric cells of 168 atoms, with no surface and no hydrogen of their own. A learned potential cooled each from a melt, at 270 K/ps from 1,900 to 700 K, at no pressure. r²SCAN relaxed the cells to zero pressure, though a cube keeps a shear stress of about 1 GPa, and aged them: it put a vacancy (neutral, and +2) or a proton at each O, or a hydride beside each metal atom, relaxed, undid that and relaxed again, and kept any form that was over 0.04 eV lower with no O–O or metal–metal bond. A wider search can still find lower ones. A sputtered or ALD film isn't made so, and its structure may differ.", "known_errors": "An initial-state shift can have the wrong sign beside a defect: in our first 450 or so defects, r²SCAN's hole added 0.4 to 1.0 eV at a hydroxyl, and took 0.3 to 1.0 eV from a metal with trapped electrons, 0.2 ± 0.1 from a hydride's metal and 0.1 ± 0.2 from an O beside a vacancy. Beside a charged defect that was alone, with no free carriers, the shifts would be roughly 0.2 eV higher for each positive charge and lower for each negative one, which can be 100% of them, and that isn't added. The few drawn atoms leave the zero of the shifts with a hole unsure by about 0.04 eV, or 8% of a shift of 0.5 eV. In five defects' cells, a cutoff of 600 eV or four k-points moved r²SCAN's shifts by at most 0.01 eV, or 2% of their mean size. Between gases, such shifts were within about 5% of those of PySCF with all electrons, though each metal had only two or three gases. No larger cell was tried, and no second code has repeated a film.", "lab_check": "Against hydroxyls' measured O 1s shifts in eight crystalline hydroxides and oxyhydroxides, r²SCAN's were 14% (0.16 eV) off on average, mostly too small, which passes our bar of 25%. LAK's and HSE06's were 12% off. In amorphous InGaZnO₄, ZnGa₂O₄ and ZnAl₂O₄, seven separations of O 1s from a metal's line, less the same in that metal's own oxide, were 92% (0.23 eV) off in r²SCAN, which misses that bar, though the sources themselves scatter by 0.1 to 0.3 eV. The shifts of metal–metal bonds in GaSe and InSe had the right sign and were 33% too small, but are too few for a test. No shift at a vacancy or a hydride was checked.", "series": "XPS shifts: oxygen vacancies in amorphous InGaZnO₄ (cooled at 270 K/ps)", "cell": {"name": "cell 5, site 114", "atoms_with_no_defect": "In24 Ga24 Zn24 O96", "side_Å": 12.91, "film's_density_g/cm³": 5.75}, "charge": "0", "metals_about_the_vacant_site_in_the_perfect_film": "GaZn2", "atoms_within_4_Å_of_the_defect_or_described_below,_by_their_numbers_in_this_cell,_xyz_in_Å": "the vacant site: 0.00 0.00 0.00; Ga 47: -0.52 -0.27 -1.34; Zn 63: 1.65 0.03 0.26; Zn 57: -0.41 1.82 0.07; O 109: -0.28 -0.72 2.53; O 85: -1.34 1.48 -1.75; Ga 41: 0.00 -2.42 1.17; Ga 28: -2.00 -0.26 1.83; O 77: 1.77 -1.91 0.86; O 164: -1.26 1.59 1.85; O 102: 0.69 -0.62 -2.69; O 79: 1.93 0.95 1.93; O 107: -1.86 -1.57 -1.57; O 86: -1.84 -2.08 1.19; O 157: 2.97 0.72 -1.06; O 150: -3.21 -0.10 0.35; Ga 39: 0.43 1.27 2.96; O 113: 0.34 3.55 -0.07; Zn 59: 1.95 0.94 -2.87; O 91: -0.42 -3.62 -0.46; Ga 31: -3.15 -1.98 -0.19; Zn 51: -3.17 1.58 -1.76", "about_this_form": ["The perfect film here is a lower form of the cell, to which the search for this defect led, though the drawn atoms are the first form's.", "The film doesn't go back once this defect is undone, so its changes include a lasting rearrangement."], "atoms": [{"line": "O 1s of atom 164", "is": "the most changed O within 4 Å", "neighbours_(and_how_many_O_each_metal_has)": "Zn at 1.99 Å (3 O), Ga at 1.99 Å (5 O), Ga at 2.05 Å (5 O), In at 2.20 Å (6 O)", "from_the_defect_Å": 2.74, "in_the_perfect_film": "Ga at 1.87 Å (5 O), Zn at 1.90 Å (4 O), In at 2.05 Å (6 O)", "moved_from_there_Å": 0.33, "initial-state_shift_in_r²SCAN_eV": 0.62, "of_which_the_change_from_the_perfect_film_eV": 1.16, "shift_with_the_hole_eV": {"r²SCAN": 0.48, "LAK": 0.46, "HSE06": 0.46}}, {"line": "Ga 2p of atom 47", "is": "a metal with a share of the trapped electrons", "neighbours": "O at 1.84, 1.88 and 1.97 Å; nearest metal Zn at 2.52 Å", "from_the_defect_Å": 1.47, "in_the_perfect_film": "O at 1.81, 1.82, 1.84 and 1.90 Å; nearest metal Zn at 2.82 Å", "moved_from_there_Å": 0.35, "s_electrons_gained_in_r²SCAN": 0.08, "initial-state_shift_in_r²SCAN_eV": 0.29, "of_which_the_change_from_the_perfect_film_eV": 0.52, "shift_with_the_hole_eV": {"r²SCAN": -0.19, "LAK": -0.25, "HSE06": -0.21}}], "other_atoms_within_4_Å": {"columns": "the atom (and its neighbours), its distance from the defect in Å, its initial-state shift in r²SCAN, and the change in that from the perfect film, in eV", "rows": ["Zn 63 (3 O, was 4 O) 1.67 0.34 0.86", "Zn 57 (3 O, was 4 O) 1.87 0.94 1.03", "O 109 (InGa3, was InGa2) 2.65 -0.38 0.03", "O 85 (InGaZn2) 2.65 0.42 -0.04", "Ga 41 (5 O, was 4 O) 2.69 0.13 0.00", "Ga 28 (5 O) 2.73 -0.06 0.41", "O 77 (InGaZn2) 2.74 0.18 0.07", "O 102 (Ga2Zn) 2.84 -0.06 0.23", "O 79 (GaZn2) 2.89 -0.66 0.07", "O 107 (Ga3) 2.90 0.14 0.01", "O 86 (Ga3) 3.02 -0.53 0.00", "O 157 (In2Zn2) 3.23 -0.32 -0.04", "O 150 (InGa2) 3.23 -0.04 0.21", "Ga 39 (5 O, was 4 O) 3.25 -0.25 -0.05", "O 113 (Ga2Zn) 3.57 0.00 0.01", "Zn 59 (5 O) 3.59 -0.01 0.01", "O 91 (InGa2) 3.67 -0.29 -0.14", "Ga 31 (5 O) 3.73 0.00 0.09", "Zn 51 (3 O) 3.95 0.97 -0.04"]}, "initial-state_shifts_in_r²SCAN_of_the_cell's_95_O": {"mean_change_from_the_perfect_film_of_the_12_within_4_Å_eV": 0.13, "greatest_eV": {"here": 0.81, "at_the_same_sites_in_the_perfect_film": 0.8}, "number_over_+0.8_eV": {"here": 1, "at_the_same_sites_in_the_perfect_film": 1}}, "mean_seconds_for_one_hole_on_16_vCPUs,_with_the_last_two_starting_from_r²SCAN's_orbitals": {"the start in PBEsol": 220, "r²SCAN": 430, "LAK": 500, "HSE06": 2715}, "run_times": ["r²SCAN ground state, with core levels and field gradients, in VASP, 2 runs (167 to 168 atoms): 588 to 667 s each on 16 vCPUs (AMD EPYC, Intel Xeon).", "single points with a core hole in r²SCAN, then LAK, then HSE06, in VASP, 2 runs (167 atoms): 3,801 to 3,933 s each on 16 vCPUs (Intel Xeon).", "LAK ground state, with core levels and field gradients, in VASP (167 atoms): 920 s on 16 vCPUs (AMD EPYC).", "HSE06 ground state, with core levels and field gradients, in VASP (167 atoms): 2,915 s on 16 vCPUs (Intel Xeon)."]}